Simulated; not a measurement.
{"series": "the step X–H + H on an anion → bare X + H₂, in a cell of charge +1 (X is the site's own atom), at the dangling bonds in a stack of Si₄O₅N₂ on Si(001)", "what_changes": "the site", "about": "These values are gathered from the members' own records, and the series may have further members that aren't given here. A pair of members is compared in the methods that have both. The methods disagree on it if two put it in opposite orders, each by more than any stated margin, and it's otherwise too close to tell if one is within that margin. Signs are counted likewise. A percentage is null where the mean size is within the margin. Agreement between methods doesn't show that they're right.", "quantities": [{"quantity": "the barrier from the start, in eV", "methods_and_checks": ["Plane-wave PAW DFT, with waves that fade out about a cutoff of 510 eV and end at 561, the one k-point (¼, ¼, ¼) and 0.01 eV of Gaussian smearing. A learned potential proposed each route, and r²SCAN and HSE06 each relaxed its ends and its elastic band, unless a member's note says otherwise. The other hybrids are single points on HSE06's path, and the other functionals on r²SCAN's. Each member has its own lowest route, so the partner atoms can differ, as well as what the series changes. A route has a start and an end. Each is this route's own local minimum, with the reactants or the products side by side, and their lowest form can lie well under it. A site alone was relaxed once from the clean stack's structure, with no search for lower forms. Against 10 measured activation energies of H₂'s reaction with dangling bonds and of the H's loss, with zero-point terms, HSE06 was 0.35 eV off on average (16% of their size). That missed our marks, but beat predicting no change between like cases. The others' mean misses were: HISS 0.36 eV (17%), r²SCAN 0.39 eV (18%). At the Si and Ge of a channel, its barriers counted from H₂ in the gas were on average 0.33 eV too low (21%), and its energies to free an H atom 0.48 eV too high (18%). Some of the measured barriers count from H₂ dissolved in the oxide, which could move that first error by 0.1 eV (6%) either way. Those are all in Si, SiGe, SiC or SiO₂, and no other material's, passivant's or step's energy was checked."], "members": [{"member": "a dangling bond on Si, backed by three Si (a centre of the Pb family), at H119, 0.9 Å into the Si from interface 1, Si(001) under Si₄O₅N₂", "note": "In HSE06 and r²SCAN the end's H₂ is stretched, so it is bound to the site and not free.", "HSE06": 1.09, "HISS": 1.21, "r²SCAN": 0.99}, {"member": "a dangling bond on Si, backed by three Si (a model of the Pb1 centre), at H122, 1.0 Å into the Si from interface 2, Si(001) under Si₄O₅N₂", "note": "In HSE06 and r²SCAN the end's H₂ is stretched, so it is bound to the site and not free.", "HSE06": 0.55, "HISS": 0.62, "r²SCAN": 0.48}, {"member": "a dangling bond on Si, backed by two N and one O, at H148, 4.1 Å into the amorphous Si₄O₅N₂ from interface 1, Si(001) under Si₄O₅N₂", "note": "In HSE06 the end's H₂ is stretched, so it is bound to the site and not free.", "HSE06": 0.75, "HISS": 0.84, "r²SCAN": 0.68}, {"member": "a dangling bond on Si, backed by two N and one O, at H150, 1.9 Å into the amorphous Si₄O₅N₂ from interface 1, Si(001) under Si₄O₅N₂", "note": "In HSE06 and r²SCAN the step between the relaxed ends differs from its name, as N131–Si149 also forms. In r²SCAN another route's start, with the reactants placed otherwise, lies 0.30 eV under this one's, so the barrier from there is that much higher.", "HSE06": 1.0, "HISS": 1.16, "r²SCAN": 0.86}], "agreement": {"margin": 0.05, "all methods": {"on_each_member's_sign": {"agree": 4, "disagree": 0}, "on_each_pair's_order": {"agree": 5, "disagree": 0, "too_close_to_tell": 1}}, "HISS against HSE06": {"on_each_member's_sign": {"agree": 4, "disagree": 0}, "on_each_pair's_order": {"agree": 5, "disagree": 0, "too_close_to_tell": 1}, "mean_difference": 0.11, "mean_absolute_difference_as_percent_of_the_mean_size": 13.0, "mean_absolute_difference_in_changes_between_members_as_percent_of_their_mean_size": 16.0}, "r²SCAN against HSE06": {"on_each_member's_sign": {"agree": 4, "disagree": 0}, "on_each_pair's_order": {"agree": 6, "disagree": 0}, "mean_difference": -0.095, "mean_absolute_difference_as_percent_of_the_mean_size": 11.2, "mean_absolute_difference_in_changes_between_members_as_percent_of_their_mean_size": 12.8}}}, {"quantity": "the reverse barrier, in eV", "methods_and_checks": ["Plane-wave PAW DFT, with waves that fade out about a cutoff of 510 eV and end at 561, the one k-point (¼, ¼, ¼) and 0.01 eV of Gaussian smearing. A learned potential proposed each route, and r²SCAN and HSE06 each relaxed its ends and its elastic band, unless a member's note says otherwise. The other hybrids are single points on HSE06's path, and the other functionals on r²SCAN's. Each member has its own lowest route, so the partner atoms can differ, as well as what the series changes. A route has a start and an end. Each is this route's own local minimum, with the reactants or the products side by side, and their lowest form can lie well under it. A site alone was relaxed once from the clean stack's structure, with no search for lower forms. Against 10 measured activation energies of H₂'s reaction with dangling bonds and of the H's loss, with zero-point terms, HSE06 was 0.35 eV off on average (16% of their size). That missed our marks, but beat predicting no change between like cases. The others' mean misses were: HISS 0.36 eV (17%), r²SCAN 0.39 eV (18%). At the Si and Ge of a channel, its barriers counted from H₂ in the gas were on average 0.33 eV too low (21%), and its energies to free an H atom 0.48 eV too high (18%). Some of the measured barriers count from H₂ dissolved in the oxide, which could move that first error by 0.1 eV (6%) either way. Those are all in Si, SiGe, SiC or SiO₂, and no other material's, passivant's or step's energy was checked."], "members": [{"member": "a dangling bond on Si, backed by three Si (a centre of the Pb family), at H119, 0.9 Å into the Si from interface 1, Si(001) under Si₄O₅N₂", "note": "In HSE06 and r²SCAN the end's H₂ is stretched, so it is bound to the site and not free.", "HSE06": 0.25, "HISS": 0.29, "r²SCAN": 0.24}, {"member": "a dangling bond on Si, backed by three Si (a model of the Pb1 centre), at H122, 1.0 Å into the Si from interface 2, Si(001) under Si₄O₅N₂", "note": "In HSE06 and r²SCAN the end's H₂ is stretched, so it is bound to the site and not free.", "HSE06": 0.11, "HISS": 0.12, "r²SCAN": 0.12}, {"member": "a dangling bond on Si, backed by two N and one O, at H148, 4.1 Å into the amorphous Si₄O₅N₂ from interface 1, Si(001) under Si₄O₅N₂", "note": "In HSE06 the end's H₂ is stretched, so it is bound to the site and not free.", "HSE06": 0.09, "HISS": 0.15, "r²SCAN": 0.08}, {"member": "a dangling bond on Si, backed by two N and one O, at H150, 1.9 Å into the amorphous Si₄O₅N₂ from interface 1, Si(001) under Si₄O₅N₂", "note": "In HSE06 and r²SCAN the step between the relaxed ends differs from its name, as N131–Si149 also forms. In r²SCAN another route's start, with the reactants placed otherwise, lies 0.30 eV under this one's, so the barrier from there is that much higher.", "HSE06": 1.12, "HISS": 1.2, "r²SCAN": 0.97}], "agreement": {"margin": 0.05, "all methods": {"on_each_member's_sign": {"agree": 4, "disagree": 0}, "on_each_pair's_order": {"agree": 5, "disagree": 0, "too_close_to_tell": 1}}, "HISS against HSE06": {"on_each_member's_sign": {"agree": 4, "disagree": 0}, "on_each_pair's_order": {"agree": 5, "disagree": 0, "too_close_to_tell": 1}, "mean_difference": 0.0475, "mean_absolute_difference_as_percent_of_the_mean_size": 12.1, "mean_absolute_difference_in_changes_between_members_as_percent_of_their_mean_size": 7.1}, "r²SCAN against HSE06": {"on_each_member's_sign": {"agree": 4, "disagree": 0}, "on_each_pair's_order": {"agree": 5, "disagree": 0, "too_close_to_tell": 1}, "mean_difference": -0.04, "mean_absolute_difference_as_percent_of_the_mean_size": 11.5, "mean_absolute_difference_in_changes_between_members_as_percent_of_their_mean_size": 14.9}}}, {"quantity": "the reaction energy, in eV", "methods_and_checks": ["Plane-wave PAW DFT, with waves that fade out about a cutoff of 510 eV and end at 561, the one k-point (¼, ¼, ¼) and 0.01 eV of Gaussian smearing. A learned potential proposed each route, and r²SCAN and HSE06 each relaxed its ends and its elastic band, unless a member's note says otherwise. The other hybrids are single points on HSE06's path, and the other functionals on r²SCAN's. Each member has its own lowest route, so the partner atoms can differ, as well as what the series changes. A route has a start and an end. Each is this route's own local minimum, with the reactants or the products side by side, and their lowest form can lie well under it. A site alone was relaxed once from the clean stack's structure, with no search for lower forms. Against 10 measured activation energies of H₂'s reaction with dangling bonds and of the H's loss, with zero-point terms, HSE06 was 0.35 eV off on average (16% of their size). That missed our marks, but beat predicting no change between like cases. The others' mean misses were: HISS 0.36 eV (17%), r²SCAN 0.39 eV (18%). At the Si and Ge of a channel, its barriers counted from H₂ in the gas were on average 0.33 eV too low (21%), and its energies to free an H atom 0.48 eV too high (18%). Some of the measured barriers count from H₂ dissolved in the oxide, which could move that first error by 0.1 eV (6%) either way. Those are all in Si, SiGe, SiC or SiO₂, and no other material's, passivant's or step's energy was checked."], "members": [{"member": "a dangling bond on Si, backed by three Si (a centre of the Pb family), at H119, 0.9 Å into the Si from interface 1, Si(001) under Si₄O₅N₂", "note": "In HSE06 and r²SCAN the end's H₂ is stretched, so it is bound to the site and not free.", "HSE06": 0.84, "HISS": 0.92, "r²SCAN": 0.75}, {"member": "a dangling bond on Si, backed by three Si (a model of the Pb1 centre), at H122, 1.0 Å into the Si from interface 2, Si(001) under Si₄O₅N₂", "note": "In HSE06 and r²SCAN the end's H₂ is stretched, so it is bound to the site and not free.", "HSE06": 0.44, "HISS": 0.5, "r²SCAN": 0.36}, {"member": "a dangling bond on Si, backed by two N and one O, at H148, 4.1 Å into the amorphous Si₄O₅N₂ from interface 1, Si(001) under Si₄O₅N₂", "note": "In HSE06 the end's H₂ is stretched, so it is bound to the site and not free.", "HSE06": 0.66, "HISS": 0.69, "r²SCAN": 0.6}, {"member": "a dangling bond on Si, backed by two N and one O, at H150, 1.9 Å into the amorphous Si₄O₅N₂ from interface 1, Si(001) under Si₄O₅N₂", "note": "In HSE06 and r²SCAN the step between the relaxed ends differs from its name, as N131–Si149 also forms. In r²SCAN another route's start, with the reactants placed otherwise, lies 0.30 eV under this one's, so the barrier from there is that much higher.", "HSE06": -0.12, "HISS": -0.04, "r²SCAN": -0.11}], "agreement": {"margin": 0.05, "all methods": {"on_each_member's_sign": {"agree": 3, "disagree": 0, "too_close_to_tell": 1}, "on_each_pair's_order": {"agree": 6, "disagree": 0}}, "HISS against HSE06": {"on_each_member's_sign": {"agree": 3, "disagree": 0, "too_close_to_tell": 1}, "on_each_pair's_order": {"agree": 6, "disagree": 0}, "mean_difference": 0.0625, "mean_absolute_difference_as_percent_of_the_mean_size": 12.1, "mean_absolute_difference_in_changes_between_members_as_percent_of_their_mean_size": 5.5}, "r²SCAN against HSE06": {"on_each_member's_sign": {"agree": 4, "disagree": 0}, "on_each_pair's_order": {"agree": 6, "disagree": 0}, "mean_difference": -0.055, "mean_absolute_difference_as_percent_of_the_mean_size": 11.7, "mean_absolute_difference_in_changes_between_members_as_percent_of_their_mean_size": 10.3}}}]}